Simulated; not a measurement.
{"formula": "CuAg5Zn2", "space_group": "Amm2", "property": "optical response and colour of a metal", "method": {"name": "r²SCAN", "program": "dft", "known_error": "In our tests on 21 metals, its reflectance near 633 nm missed the measured one by 4 percentage points in the median, but by 19 to 28 in copper, TiN and AuAl₂, and in an earlier test by 38 in VN."}, "notes": ["The spectrum is that of independent particles, without local fields or spin–orbit coupling. The free electrons' damping isn't calculated, but taken as 0.1 eV. The transitions between bands are smeared by 0.1 eV, and their lifetimes, which would smooth peaks and dips, are left out.", "A reflectance is a flat surface's at normal incidence, and the colour is that of its mirror reflection in daylight. They and ε are means over polarisations. The film is free-standing and has that mean ε, and the sunlight is AM1.5G. The sphere is far smaller than the wavelength, and a value for a range is a mean over photon energy.", "r²SCAN puts the filled d bands of Ag too high, so any transitions from them begin too low, in a true metal by some tenths of an eV.", "The lowest plasmon is taken as the first energy at which ε₁ rises through zero with an ε₂ under 2, or under 5 if that zero is sharp."], "structure": {"cell": {"a": 4.57, "b": 5.667, "c": 9.713}, "sites": [["Cu", "2a", 0, 0, 0], ["Ag", "2b", 0.5, 0, 0.3332], ["Ag", "4d", 0, 0.2452, 0.7536], ["Ag", "4e", 0.5, 0.2476, 0.0785], ["Zn", "2a", 0, 0, 0.5023], ["Zn", "2b", 0.5, 0, 0.8375]], "relaxed_in": "r²SCAN", "starting_structure": "a calculated one from the Open Quantum Materials Database"}, "values": {"unscreened_plasma_energy_of_free_electrons_eV": 8.14, "least_unscreened_plasma_energy_over_polarisations_eV": 7.62, "polarisation_of_plasmon_and_onset": "along a", "lowest_plasmon_eV": null, "interband_onset_eV": null, "reflectance_percent": {"450 nm": 70, "550 nm": 90, "633 nm": 92, "650 nm": 92}, "permittivity_at_633_nm": {"ε1": -21, "ε2": 5.1}, "interband_ε2": {"0.5 eV": 32, "0.75 eV": 21, "1 eV": 36, "1.25 eV": 19, "1.5 eV": 8.8, "2 eV": 3.8, "3 eV": 4.1, "5 eV": 4.0}, "plasmonic_quality_−ε1/ε2_at_633_nm": 4.2, "colour_CIELAB": {"L*": 96, "a*": -3, "b*": 14, "C*": 14}, "sunlight_absorbed_by_an_opaque_piece_percent": 13, "daylight_through_a_10_nm_film_percent": 44, "width_of_hyperbolic_range_eV": 0.0, "absorption_of_a_small_sphere_in_water_um2_per_um3": {"400 to 700 nm": 25, "700 to 1350 nm": 1.1}, "mean_interband_ε2_from_800_to_2500_nm": 23}, "ground_state": {"method": "r²SCAN", "program": "dft", "energy_above_hull_meV_per_atom": 65, "magnetic_order": "none"}, "notes_on_the_results": {"notes": ["The free electrons' plasma energy is 8.14 eV (9.1 along a, 7.6 along b and 7.6 along c). The plasmon is given for light polarised along a, where the crystal conducts best. That polarisation's ε₁ first rises through zero at 8.02 eV, but with an ε₂ of 2.1 that is too damped to count as a plasmon. With such a loss a zero counts only if its width is under a fifth of its energy, and this one's width is 6.20 eV. That polarisation has no plasmon up to 21 eV.", "Up to 8 eV, the mean ε₂ of the transitions between bands has local peaks of 36 at 1.0 eV and 4.4 at 3.4 eV. For light polarised along a, the ε₂ of the transitions between bands is already over 1 at 0.3 eV, the lowest energy that is looked at, so no onset is given. But it falls under 1 higher up. Counting only energies below 5 eV, it stays there longest from 1.21 eV, and that stretch ends at 2.38 eV.", "At 633 nm, depending on the polarisation, it reflects 96% along a, 90% along b and 89% along c, a contrast of 7 points.", "The absorption of a small sphere of it in water has no strong, clear peak between 0.5 and 5 eV, but rises to 99 μm² per μm³ by 5 eV. The sphere's plasmon needs ε₁ near −3.5 and a small ε₂.", "From 7.25 eV to 8 eV, the highest that is looked at, ε₁ is negative for one polarisation and positive for another. But to count as hyperbolic it has to be larger in size than ε₂ in both, and no such range is 0.05 eV wide. Within that stretch it comes nearest at 7.42 eV, where ε is −0.02 + 2.4i along a, 0.09 + 2.2i along b and −0.10 + 2.2i along c."]}, "run_times": {"this_property": ["r²SCAN single point with independent-particle optics (8 atoms, 504 k-points, 252-point k-mesh for the optics, 110 bands, k·p interpolation between the k-points): 98 s on 4 vCPUs (AMD EPYC)."]}}